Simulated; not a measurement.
{"formula": "Ba4Pt3O9", "space_group": "P1", "property": "Bader charges", "method": {"name": "r²SCAN, with Bader's analysis of the density", "program": "our DFT code", "known_error": "In our tests on over 100 crystals, our DFT code's and VASP's mean charges of an element differed by 0.01 e in the median, and by about 0.3 e at most, in perchlorates, where our DFT code's match a calculation with all the electrons."}, "notes": ["Sites are numbered by element in the order of the structure's list, and are given only where an element's atoms differ by 0.05 e or more.", "A Bader charge is not an oxidation state: in a salt it's usually smaller, and in an alloy it also counts how the atoms share the space.", "Our own script averages the atoms' charges, and gives any maximum of the density on a bond between two like atoms of a non-metal or metalloid to those atoms.", "The values leave out spin–orbit coupling.", "The remaining notes are on the crystal's structure and ground state.", "In our tests on compounds of Rh, Ir, Pd, Pt or Au with oxygen or a halogen, the gap in r²SCAN was typically 30 to 50% narrower than HSE06's, which may itself be too wide."], "structure": {"cell": {"a": 8.625, "b": 10.063, "c": 10.143, "alpha": 60.35, "beta": 89.81, "gamma": 89.71}, "sites": [["Ba", "1a", 0, 0, 0], ["Ba", "1a", -0.0002, 0.6528, 0.6919], ["Ba", "1a", 0.0015, 0.2883, 0.3358], ["Ba", "1a", 0.2513, 0.6898, 0.0032], ["Ba", "1a", 0.2509, 0.972, 0.3419], ["Ba", "1a", 0.2531, 0.3096, 0.6539], ["Ba", "1a", 0.499, 0.3356, 0.3128], ["Ba", "1a", 0.5014, 0.9915, 0.0178], ["Ba", "1a", 0.5033, 0.6278, 0.6704], ["Ba", "1a", 0.7485, 0.985, 0.3292], ["Ba", "1a", 0.7506, 0.6726, 0.0035], ["Ba", "1a", 0.7522, 0.3109, 0.6751], ["Pt", "1a", 0.0067, 0.5704, 0.4122], ["Pt", "1a", 0.1557, 0.9857, 0.6741], ["Pt", "1a", 0.2512, 0.3975, 0.9309], ["Pt", "1a", 0.3453, 0.6508, 0.3365], ["Pt", "1a", 0.4943, 0.9821, 0.5981], ["Pt", "1a", 0.5902, 0.3213, 0.0088], ["Pt", "1a", 0.6686, 0.6493, 0.3364], ["Pt", "1a", 0.8322, 0.9856, 0.6752], ["Pt", "1a", 0.9125, 0.3194, 0.0088], ["O", "1a", 0.024, 0.1413, 0.1772], ["O", "1a", 0.067, 0.3229, 0.8568], ["O", "1a", 0.0682, 0.4703, 0.0096], ["O", "1a", 0.1914, 0.5026, 0.3289], ["O", "1a", 0.1916, 0.6394, 0.4921], ["O", "1a", 0.2301, 0.8285, 0.1745], ["O", "1a", 0.273, 0.0022, 0.8353], ["O", "1a", 0.3062, 0.1297, 0.514], ["O", "1a", 0.3113, 0.8324, 0.6789], ["O", "1a", 0.4342, 0.4766, 0.0018], ["O", "1a", 0.4368, 0.3192, 0.8587], ["O", "1a", 0.4767, 0.1507, 0.1814], ["O", "1a", 0.5069, 0.4838, 0.49], ["O", "1a", 0.5072, 0.6569, 0.1834], ["O", "1a", 0.5066, 0.7899, 0.3508], ["O", "1a", 0.6772, 0.8333, 0.6824], ["O", "1a", 0.6797, 0.13, 0.5208], ["O", "1a", 0.7159, 0.9993, 0.8361], ["O", "1a", 0.7508, 0.1778, 0.0028], ["O", "1a", 0.751, 0.3268, 0.1526], ["O", "1a", 0.7525, 0.4779, 0.8524], ["O", "1a", 0.7829, 0.8218, 0.1731], ["O", "1a", 0.8207, 0.6393, 0.4908], ["O", "1a", 0.8248, 0.5025, 0.3305], ["O", "1a", 0.9932, 0.141, 0.6606], ["O", "1a", 0.995, 0.9699, 0.5251], ["O", "1a", 0.9949, 0.8399, 0.8276]], "relaxed_in": "r²SCAN", "starting_structure": "a calculated one from the Materials Project"}, "values": {"mean_charges_e": {"Ba": 1.58, "Pt": 1.21, "O": -1.11}, "charges_of_unlike_sites_e": {"Pt1": 0.71, "Pt2": 1.46, "Pt3": 0.71, "Pt4": 1.46, "Pt5": 0.72, "Pt6": 1.46, "Pt7": 1.47, "Pt8": 1.47, "Pt9": 1.47, "O1": -1.19, "O2": -1.08, "O3": -1.09, "O4": -1.09, "O5": -1.08, "O6": -1.17, "O7": -1.18, "O8": -1.09, "O9": -1.08, "O10": -1.09, "O11": -1.09, "O12": -1.18, "O13": -1.16, "O14": -1.11, "O15": -1.07, "O16": -1.07, "O17": -1.07, "O18": -1.16, "O19": -1.05, "O20": -1.07, "O21": -1.13, "O22": -1.16, "O23": -1.07, "O24": -1.07, "O25": -1.09, "O26": -1.14, "O27": -1.1}, "mean_basin_volumes_Å3": {"Ba": 23.3, "Pt": 15.0, "O": 13.0}}, "ground_state": {"method": "r²SCAN", "program": "our DFT code", "energy_above_hull_meV_per_atom": 0, "magnetic_order": "none"}, "run_times": {"this_property": ["Our DFT code, r²SCAN single point with Bader charges (48 atoms, 64 k-points): 2.4 min on 16 vCPUs (Intel Xeon)."]}}